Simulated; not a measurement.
{"formula": "Zn4Te3Se", "space_group": "P-43m", "property": "point defect", "of": {"defect": "interstitial Se"}, "method": {"name": "r²SCAN+rVV10 supercell at one k-point, searched from several starting structures in PBEsol, corrected for its size, and set against HSE06's band edges", "program": "VASP 6.6.1, with our DFT code for the band edges and the permittivity, and pydefect 0.10.1 for the correction", "known_error": "This sort of defect wasn't checked systematically, but donors' levels deeper than 0.1 eV were 0.4 eV from measured ones on average, and anion vacancies' 0.6 eV; formation energies were 0.5 eV off for Schottky and Frenkel pairs, nearly all in halides, and a like calculation of neutral oxygen vacancies was 0.8 eV off."}, "notes": ["Charges from +2 to −2 were calculated, in a supercell of 48 atoms whose images lie 10.3 Å apart. There, at one mean-value k-point, away from Γ, VASP relaxed 16 defect structures with PBEsol, and then, with r²SCAN+rVV10, the best at each charge that the defect held. A relaxation stops, often at its first step in the second functional, once it is predicted to gain under 4 meV more in the first or 8 meV in the second, and that gain is counted. One that runs out of steps may have up to 50 meV left. The size correction (after Kumagai and Oba) uses a static permittivity of 10.2.", "Only its likeliest places were calculated, so a lower one may have been missed. Only the nearest neighbours are listed, so longer bonds may be left out.", "The remaining notes are on the crystal's structure and ground state.", "The gap in r²SCAN+rVV10 is typically 20 to 30% too narrow, by our tests.", "With spin–orbit coupling a gap in r²SCAN+rVV10 is usually too narrow, so it needn't be nearer the real one than the gap without."], "caution": "Some of these results are doubtful; see the notes after them.", "values": {"host_band_gap_eV": 2.08, "stable_charges": [0], "transition_levels": [], "formation_energy_with_fermi_level_at_valence_band_top_eV": {"+2": 2.49, "+1": 2.17, "0": 2.14, "-2": 6.56}, "formation_energy_with_fermi_level_in_mid_gap_eV": 2.14, "growth_for_these_energies": {"favours_the_defect": "most", "chemical_potentials_from_elements_at_0_K_eV": {"Se": -0.59}, "in_equilibrium_with": ["the phases into which the crystal would decompose, in its place", "elemental Te", "solid ZnSe from the Materials Project"]}, "opposite_growth": {"chemical_potentials_from_elements_at_0_K_eV": {"Se": -1.66}, "in_equilibrium_with": ["the phases into which the crystal would decompose, in its place", "elemental Zn", "solid ZnTe from the Materials Project"], "adds_to_formation_energy_eV": 1.07}}, "structure": {"cell": {"a": 5.974}, "sites": [["Zn", "4e", 0.2406, 0.2406, 0.2406], ["Te", "3c", 0, 0.5, 0.5], ["Se", "1a", 0, 0, 0]], "relaxed_in": "r²SCAN+rVV10", "starting_structure": "an ordered model of a disordered alloy, made by putting other elements into a structure from the Materials Project or the Crystallography Open Database and relaxing it with the learned potential PET-OMat"}, "ground_state": {"method": "r²SCAN+rVV10", "program": "our DFT code", "energy_above_hull_meV_per_atom": 18, "magnetic_order": "none"}, "notes_on_the_results": {"notes": ["Aligned by the mean electrostatic potential, HSE06's valence-band top lies 0.27 eV below r²SCAN+rVV10's, and its conduction-band bottom 0.24 eV above r²SCAN+rVV10's, whose gap is 1.58 eV with the supercell's settings. These values leave out spin–orbit coupling, which narrows the ground state's gap by 0.24 eV. Unless it is said below, a deep level stays put while those edges move, so its depth changes by that edge's shift.", "The defect is neutral at every Fermi level, with no level in the gap. No positive state was found to be stable in the gap (though the crossing (+1/0) lies only 0.03 eV inside the valence band). No negative state was found to be stable in the gap (though the crossing (0/−2) lies only 0.12 eV inside the conduction band).", "At a charge of 0, it has 1 Se at 2.33 Å and 2 Zn at 2.41 to 2.47 Å, and one Se atom has moved 1.2 Å away from it.", "At a charge of −2 it or the atoms near it can rearrange, but the best such structure that was found misses being stable by 0.25 eV where it comes nearest: it has 4 Zn at 2.42 Å.", "These energies put the crystal 18 meV per atom above its competing phases of other formulas, which is within the functional's error, so it is taken as level with them, which narrows the chemical potentials' range or fixes them. From its element at 0 K, whatever else that would form, it costs 0.59 eV less.", "These further numbers aren't settled. The distortion that traps the hole costs 0.34 eV, so that its light would peak at 0.15 eV.", "With the Fermi level at the valence-band top, the formation energy is 4.97 eV at a charge of −1. By these runs that charge is never stable, and in a larger cell the defect may not keep it."]}, "run_times": {"this_property": ["Our DFT code, r²SCAN single point, 2 runs (8 atoms): 5 s (54 k-points) and 8 s (256 k-points) on 4 vCPUs (AMD EPYC 9R45).", "Our DFT code, r²SCAN single point with band energies, 3 runs (8 atoms): from 6 s (5×5×5 k-mesh, bands at 4 k-points) to 14 s (54 k-points, bands at 19 k-points) on 4 vCPUs, summing to 33 s.", "Our DFT code, HSE06 single point with band energies (8 atoms, 54 k-points, bands at 1 k-point): 15 s on 16 vCPUs (AMD EPYC).", "Our DFT code, r²SCAN DFPT Γ-point phonons, permittivity and Born charges with their ground state (8 atoms, 5×5×5 k-mesh, 5×5×5 k-mesh for the density and further k-points of its own for the field's response): 30 s on 16 vCPUs (AMD EPYC).", "pydefect, finite-size charge corrections, 22 runs: 2 to 4 s each on 4 vCPUs (Intel Xeon), summing to 51 s.", "Its runs, timed or not, include those on the perfect crystal, and any on an element, but not those behind its hull of competing phases."]}}